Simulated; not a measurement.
{"formula": "CrC6O6", "space_group": "Pnma", "property": "relaxed structure and ground state", "method": {"name": "r²SCAN+rVV10", "program": "dft", "in_general": "The crystal is relaxed with density functional theory in a plane-wave PAW code, using r²SCAN+rVV10, with spin. That is r²SCAN, a meta-GGA functional, with the nonlocal rVV10 term for dispersion forces. DFT starts from a learned potential's guess (PET-MAD or PET-OMat) where that lies near the starting structure, and from the starting structure too where the guess goes far. A few collinear magnetic orders are tried wherever a moment survives, and the relaxation keeps the starting symmetry unless such an order lowers it. All this is at 0 K, for perfectly ordered crystals, without zero-point energy, spin–orbit coupling or a Hubbard U."}, "values": {"volume_Å3_per_atom": 14.22, "density_g_per_cm3": 1.98, "formation_energy_eV_per_atom": -0.769, "cohesive_energy_eV_per_atom": 5.93, "band_gap_eV": 3.78, "least_direct_gap_eV": 3.78, "magnetic_order": "none"}, "structure": {"cell": {"a": 11.274, "b": 10.76, "c": 6.097}, "sites": [["Cr", "4c", 0.1283, 0.25, 0.0579], ["C", "4c", 0.0382, 0.25, 0.7961], ["C", "4c", 0.2199, 0.25, 0.3173], ["C", "8d", 0.0276, 0.1265, 0.1765], ["C", "8d", 0.2267, 0.1242, 0.9385], ["O", "4c", 0.2756, 0.25, 0.4745], ["O", "4c", 0.4848, 0.25, 0.8634], ["O", "8d", 0.0343, 0.5523, 0.753], ["O", "8d", 0.2155, 0.5474, 0.3659]], "relaxed_in": "r²SCAN+rVV10", "starting_structure": "a calculated one from the Materials Project", "before_relaxation": {"space_group": "Pnma", "cell": {"a": 11.506, "b": 10.864, "c": 6.204}, "sites": [["Cr", "4c", 0.1278, 0.25, 0.0609], ["C", "4c", 0.0393, 0.25, 0.804], ["C", "4c", 0.2177, 0.25, 0.3158], ["C", "8d", 0.0295, 0.1273, 0.1773], ["C", "8d", 0.224, 0.1256, 0.9426], ["O", "4c", 0.2726, 0.25, 0.4712], ["O", "4c", 0.4864, 0.25, 0.8535], ["O", "8d", 0.0311, 0.5528, 0.7538], ["O", "8d", 0.2192, 0.5491, 0.3697]]}}, "notes_on_the_results": {"notes": ["Relaxed CrC₆O₆: space group Pnma, 52 atoms in the primitive cell, 14.22 Å³ per atom, 1.98 g/cm³", "Neighbours: Cr has 6 C (4 at 1.89 and 2 at 1.90 Å) [CrC₆ octahedron]. C1, C2, C3 and C4 have 1 O at 1.14 to 1.15 Å and 1 Cr at 1.89 to 1.90 Å (O–C–Cr 179 to 180°). O1, O2, O3 and O4 have 1 C at 1.14 to 1.15 Å.", "The strongest bonds, judged by their lengths, form separate CrC₆O₆ groups, and the shortest contact between those is C–O at 3.05 Å.", "DFT ends in this structure both from the starting structure and from a learned potential's guess.", "Formation energy: −0.769 eV per atom, from antiferromagnetic bcc Cr (space group Im-3m), graphite (space group P6_3/mmc) and O₂ molecules.", "Cohesive energy: 5.93 eV per atom, from free atoms. The elements' own are Cr 3.75, C 7.71, O 2.85.", "Magnetism: no moments survive from a start with parallel spins.", "Band gap (r²SCAN+rVV10): 3.78 eV, direct, at the zone-boundary point k = (0, 0.5, 0). The conduction bands are as low at Γ, to within 0.01 eV. Here k is in the reciprocal axes of the conventional cell."]}, "run_times": {"this_calculation": ["The learned potential PET-OMat, first guess at the structure, which DFT may not use (52 atoms): 15 s on 4 vCPUs (AMD EPYC).", "r²SCAN+rVV10 single point, 2 runs (52 atoms, spin-polarised): 52 s (12 k-points) and 52 s (16 k-points) on 16 vCPUs (Intel Xeon).", "r²SCAN+rVV10 relaxation, 5 runs (52 atoms): from 9 s (8 k-points, 3 steps) to 50 s (12 k-points, 8 steps) on 16 vCPUs, summing to 2.2 min.", "r²SCAN+rVV10 single point with band energies, 2 runs (52 atoms, 16 k-points): 10 s (bands at 16 k-points) and 27 s (bands at 48 k-points) on 16 vCPUs (AMD EPYC).", "Together these used 74 vCPU-minutes."]}}